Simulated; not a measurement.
{"formula": "SrAg2", "space_group": "Imma", "property": "Raman spectrum", "method": {"name": "harmonic modes at Γ, from force constants by perturbation theory in r²SCAN", "program": "The DFT code, with our own scripts for the modes and their symmetries", "known_error": "In our tests on 8 metals, half of 23 measured Raman lines were met within 2.1%, but three were 13 to 15% off."}, "notes": ["The lines' areas aren't calculated.", "The k-points can move a metal's low modes far: in our tests a denser mesh raised one by half in one metal, and made a large imaginary one real in another."], "caution": "Some of these results are doubtful; see the notes after them.", "structure": {"cell": {"a": 4.829, "b": 7.703, "c": 8.231}, "sites": [["Sr", "4e", 0, 0.25, 0.0446], ["Ag", "8h", 0, 0.0554, 0.6634]], "relaxed_in": "r²SCAN", "starting_structure": "a measured one from the Crystallography Open Database"}, "values": {"lines_allowed_by_symmetry": 9, "strongest_line_cm-1": null, "strongest_line_percent_of_area": null, "strongest_line_efficiency_1e-9_per_cm_per_sr": null, "total_efficiency_1e-9_per_cm_per_sr": null, "lines": [{"frequency_cm-1": 62, "symmetry": "Ag", "kinetic_energy_and_motion": "Ag 76%, Sr 24%"}, {"frequency_cm-1": 63, "symmetry": "B1g", "kinetic_energy_and_motion": "Ag 100%"}, {"frequency_cm-1": 66, "symmetry": "B3g", "kinetic_energy_and_motion": "Ag 98%"}, {"frequency_cm-1": 98, "symmetry": "B3g", "kinetic_energy_and_motion": "Ag 74%, Sr 26%"}, {"frequency_cm-1": 98, "symmetry": "B2g", "kinetic_energy_and_motion": "Sr 94%"}, {"frequency_cm-1": 118, "symmetry": "Ag", "kinetic_energy_and_motion": "Sr 76%, Ag 24%"}, {"frequency_cm-1": 126, "symmetry": "Ag", "kinetic_energy_and_motion": "Ag 99%"}, {"frequency_cm-1": 133, "symmetry": "B2g", "kinetic_energy_and_motion": "Ag 94%"}, {"frequency_cm-1": 135, "symmetry": "B3g", "kinetic_energy_and_motion": "Sr 72%, Ag 28%"}], "optical_modes_by_where_symmetry_allows_them": {"Raman": "3Ag + B1g + 2B2g + 3B3g", "infrared": "2B1u + 2B2u + B3u", "neither Raman nor infrared": "Au"}}, "ground_state": {"method": "r²SCAN", "program": "dft", "energy_above_hull_meV_per_atom": 0, "magnetic_order": "none"}, "notes_on_the_results": {"notes": ["In r²SCAN the crystal has no gap, so any laser would be in resonance.", "A separate calculation of its harmonic spectrum, by frozen waves, found no imaginary mode at its own wavevectors.", "The remaining notes are on the crystal's structure and ground state.", "Learned potentials relaxed some other structures of this formula and put them higher, and DFT didn't calculate them, so one may still be lower."]}, "run_times": {"this_property": ["r²SCAN DFPT Γ-point phonons with their ground state (6 atoms, 576 k-points): 5.2 min on 16 vCPUs (AMD EPYC)."]}}